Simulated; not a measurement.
{"formula": "Ti8Ga4CN3", "space_group": "P-3m1", "property": "optical response and colour of a metal", "method": {"name": "r²SCAN", "program": "dft", "known_error": "In our tests on 21 metals, its reflectance near 633 nm missed the measured one by 4 percentage points in the median, but by 19 to 28 in copper, TiN and AuAl₂, and in an earlier test by 38 in VN."}, "notes": ["The spectrum is that of independent particles, without local fields or spin–orbit coupling. The free electrons' damping isn't calculated, but taken as 0.1 eV. The transitions between bands are smeared by 0.1 eV, and their lifetimes, which would smooth peaks and dips, are left out.", "A reflectance is a flat surface's at normal incidence, and the colour is that of its mirror reflection in daylight. They and ε are means over polarisations. The film is free-standing and has that mean ε, and the sunlight is AM1.5G. The sphere is far smaller than the wavelength, and a value for a range is a mean over photon energy. The dip is the lowest clear local minimum from 390 to 750 nm, and its place is only rough.", "The lowest plasmon is taken as the first energy at which ε₁ rises through zero with an ε₂ under 2, or under 5 if that zero is sharp. The strongest peak of energy loss can lie far higher. Over 8 eV ε₁ often grazes zero, so the plasmon can be many eV wide, and another zero could have counted. Its energy hasn't been tested against measurement."], "values": {"unscreened_plasma_energy_of_free_electrons_eV": 3.02, "least_unscreened_plasma_energy_over_polarisations_eV": 2.42, "polarisation_of_plasmon_and_onset": "across c", "lowest_plasmon_eV": 15.84, "interband_onset_eV": null, "reflectance_percent": {"450 nm": 50, "550 nm": 56, "633 nm": 51, "650 nm": 51}, "permittivity_at_633_nm": {"ε1": 7.0, "ε2": 22}, "dip_in_reflectance": {"wavelength_nm": 700, "reflectance_percent": 51}, "interband_ε2": {"0.5 eV": 45, "0.75 eV": 33, "1 eV": 30, "1.25 eV": 25, "1.5 eV": 22, "2 eV": 22, "3 eV": 13, "5 eV": 14}, "colour_CIELAB": {"L*": 79, "a*": -5, "b*": 4, "C*": 7}, "sunlight_absorbed_by_an_opaque_piece_percent": 46, "daylight_through_a_10_nm_film_percent": 19, "width_of_hyperbolic_range_eV": 0.0, "absorption_of_a_small_sphere_in_water_um2_per_um3": {"400 to 700 nm": 14, "700 to 1350 nm": 5.2}, "mean_interband_ε2_from_800_to_2500_nm": 30}, "structure": {"cell": {"a": 3.018, "c": 26.504}, "sites": [["Ti", "2d", "1/3", "2/3", 0.0437], ["Ti", "2d", "1/3", "2/3", 0.2083], ["Ti", "2d", "1/3", "2/3", 0.5432], ["Ti", "2d", "1/3", "2/3", 0.7055], ["Ga", "2d", "1/3", "2/3", 0.3756], ["Ga", "2d", "1/3", "2/3", 0.8736], ["C", "1a", 0, 0, 0], ["N", "1b", 0, 0, 0.5], ["N", "2c", 0, 0, 0.2511]], "relaxed_in": "r²SCAN", "starting_structure": "a calculated one, made by putting other elements into a structure from the Materials Project or the Crystallography Open Database and relaxing it with the learned potential PET-OMat"}, "ground_state": {"method": "r²SCAN", "program": "dft", "energy_above_hull_meV_per_atom": 2, "magnetic_order": "none"}, "notes_on_the_results": {"notes": ["The free electrons' plasma energy is 3.02 eV (3.3 across c and 2.4 along c). The plasmon is given for light polarised across c, where the crystal conducts best. That polarisation's ε₁ first rises through zero at 0.79 eV, but with an ε₂ of 37 that is too damped to count as a plasmon. The lowest zero that is sharp, or has little loss, is the plasmon at 15.84 eV.", "Up to 8 eV, the mean ε₂ of the transitions between bands has a local peak of 14 at 5.1 eV. For light polarised across c, the ε₂ of the transitions between bands is already over 1 at 0.3 eV, the lowest energy that is looked at, so no onset is given. A clear window, in which it stays under 1 just above the plasmon, is looked for only where the plasmon lies under 5 eV.", "At 633 nm, depending on the polarisation, it reflects 53% across c and 48% along c, a contrast of 5 points.", "The absorption of a small sphere of it in water has no strong, clear peak between 0.5 and 5 eV, but rises to 35 μm² per μm³ by 5 eV. The sphere's plasmon needs ε₁ near −3.5 and a small ε₂.", "From 2.20 eV to 3.05 eV, ε₁ is negative for one polarisation and positive for another, and that is the widest of several such stretches. But to count as hyperbolic it has to be larger in size than ε₂ in both, and no such range is 0.05 eV wide. Within that stretch it comes nearest at 2.38 eV, where ε is −4.1 + 20i across c and 4.2 + 20i along c."]}, "run_times": {"this_property": ["r²SCAN single point with independent-particle optics (16 atoms, 392 k-points, 192 bands, k·p interpolation between the k-points): 3.0 min on 4 vCPUs (AMD EPYC)."]}}